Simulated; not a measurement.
{"formula": "C14H18Co2N2O14", "space_group": "P-1", "property": "band gap", "method": {"name": "HSE06, without phonons or spin–orbit coupling", "program": "dft", "known_error": "In our tests on 44 magnetic insulators of 3d metals, HSE06 missed the measured gap, mostly an edge of absorption, by 0.7 eV on average, and was usually too wide."}, "notes": ["Excitations within a partly filled d shell can absorb light far below this gap.", "Coordinates of k are in the reciprocal axes of the conventional cell.", "The remaining notes are on the crystal's structure and ground state.", "r²SCAN+U+rVV10 can choose the wrong magnetic order, or give one to a crystal that really has none."], "values": {"band_gap_eV": 3.88, "gap_type": "direct", "valence_top_at": "zone-boundary point k = (0, 0.5, −0.5)", "conduction_bottom_at": "zone-boundary point k = (0, 0.5, −0.5)", "least_direct_gap_eV": 3.88, "sizes_of_the_largest_moments_within_atomic_spheres_μB": {"Co": 2.62}}, "structure": {"cell": {"a": 7.206, "b": 7.978, "c": 9.253, "alpha": 97.55, "beta": 102.08, "gamma": 115.59}, "sites": [["N", "2i", 0.172, 0.0648, 0.4412], ["H", "2i", 0.0002, 0.1914, 0.7257], ["H", "2i", 0.1883, 0.0243, 0.8906], ["H", "2i", 0.2214, 0.6876, 0.5294], ["H", "2i", 0.3132, 0.3119, 0.6179], ["H", "2i", 0.3142, 0.5904, 0.4192], ["H", "2i", 0.3358, 0.4942, 0.987], ["H", "2i", 0.3807, 0.844, 0.3376], ["H", "2i", 0.4187, 0.1695, 0.9969], ["H", "2i", 0.5072, 0.9177, 0.2154], ["Co", "2i", 0.3972, 0.1773, 0.3228], ["C", "2i", -0.0002, 0.893, 0.3761], ["C", "2i", 0.0886, 0.4176, 0.0986], ["C", "2i", 0.1024, 0.5804, 0.895], ["C", "2i", 0.1728, 0.1725, 0.5651], ["C", "2i", 0.1893, 0.4978, 0.9939], ["C", "2i", 0.187, 0.3238, 0.1954], ["C", "2i", 0.2092, 0.6605, 0.7796], ["O", "2i", 0.0967, 0.6689, 0.6608], ["O", "2i", 0.1228, 0.1468, 0.1511], ["O", "2i", 0.3339, 0.1081, 0.8899], ["O", "2i", 0.3472, 0.4254, 0.3135], ["O", "2i", 0.338, 0.7142, 0.479], ["O", "2i", 0.4096, 0.7106, 0.8106], ["O", "2i", 0.3965, 0.9205, 0.262]], "relaxed_in": "r²SCAN+U+rVV10 (U = 2.3 eV on Co)", "starting_structure": "a measured one from the Crystallography Open Database"}, "ground_state": {"method": "r²SCAN+U+rVV10", "program": "dft", "energy_above_hull_meV_per_atom": 139, "band_gap_eV": 2.76, "magnetic_order": "antiferromagnetic"}, "run_times": {"this_property": ["HSE06 single point with band energies (50 atoms, 18 k-points, bands at 6 k-points, spin-polarised): 5.2 min on 16 vCPUs (Intel Xeon)."]}}